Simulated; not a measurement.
{"material": "ScNi₂Ga on SiGe(110)", "family": "metallic compounds on silicon and germanium", "design": {"semiconductor": "SiGe", "face": "(110)", "contact": "ScNi2Ga"}, "name": "ScNi₂Ga on SiGe(110)", "semiconductor": "SiGe", "semiconductor_face": "(110)", "contact": "ScNi2Ga", "contact_structure": "relaxed from COD 1523490", "contact_space_group": "Fm-3m", "spin": "none, so any magnetic order is left out", "terminating_element": null, "segregated_element": null, "method": "Periodic cells of alternating semiconductor and contact, each with two interfaces and its own orientation of the contact, which takes the strain. The learned potential PET-MAD chose each cell's endings and arrangement. Our DFT code then relaxed all but the semiconductor's middle in r²SCAN (PAW, 480 eV). A barrier joins r²SCAN's Fermi level to the bulk's HSE06 band edges through the electrostatic potential in that middle, with spin–orbit coupling in the valence edge. It and the interface energy are means of the cell's two interfaces. The interface energy is against the bulk semiconductor and the strained contact, whose strain energy is the learned potential's, at the chemical potentials given, which are in the middle of any range that is left free, and against the pure element for any added atoms. That with no reservoir has each cell at the potentials that favour it least, of those that the two crystals allow. A relaxation has settled once its forces are under 0.12 eV/Å and the next step promises under 0.03 eV, or once they are under 0.35 eV/Å and two steps have gained under 0.03 eV.", "check_against_measurements": {"summary": "This method failed its comparison with measurements on such contacts. Against published barriers of 12 compound contacts on Si and Ge, half of them sputtered nitrides and most with one reading, it was 0.30 eV off (root mean square). The difference between two contacts was 0.36 eV off, which is worse than the 0.26 eV of predicting none, and had the right sign in only 7 of 18 pairs that differ by 0.2 eV or more. Three of the nitrides, including the worst miss, had an amorphous layer at the interface, which the calculation lacks, but it fails without them too. SiGe and interface energies are unchecked. So these values are this method's, and aren't known to be a real contact's.", "properties": {}}, "notes": ["every interface is clean and at 0 K; the search lets the outer 3 to 4 Å of each crystal mix, which for a reactive metal can take up most or all of the contact, as that may be only 11 Å thick", "the search is short and can miss the lowest arrangement, and the barriers have no image lowering or band bending", "the k-mesh is shifted to leave out the zone's centre, so states at a band's very edge aren't sampled; a negative barrier means that the Fermi level lies in the band, and its size is rough", "VASP supplied the band edges' small steps from the k-mesh to the true extrema, and the spin–orbit shift", "SiGe is an ordered crystal, which stands for the alloy with equal parts"], "caution": "Some of these results are doubtful; see the notes after them.", "electron_barrier_eV": 0.5, "hole_barrier_eV": 0.54, "hse06_band_gap_eV": 1.03, "interface_energy_J_per_m2": 0.14, "interface_energy_with_no_reservoir_J_per_m2": 0.76, "values_are": "means over the cells", "cells_without_a_result": 0, "barrier_standard_error_eV": 0.1, "barrier_standard_error_is": "from the 0.14 eV by which such a contact's cells usually scatter", "chemical_potentials_against_the_elements_eV": {"Si": 0.01, "Ge": 0.01, "Sc": -0.77, "Ni": -0.38, "Ga": -0.77}, "cells": [{"contact_face": "(100)", "contact_strains_percent": [3.5, -2.4], "area_angstrom2": 108.7, "formula": "Ga24Ge66Ni58Sc26Si65", "electron_barrier_eV": 0.45, "hole_barrier_eV": 0.59, "interface_energy_J_per_m2": 0.29, "depth_of_the_deepest_atom_whose_bonding_differs_from_the_bulks_angstrom": 4.0, "k_mesh": [4, 2, 1], "largest_force_eV_per_angstrom": 0.077, "relaxation_settled": true, "thickest_mixed_layer_angstrom": 2.5, "contact_atoms": 108, "contact_atoms_over_3.6_angstrom_from_the_semiconductors": 61, "structure_from_the_learned_potential": {"lattice_angstrom": [[-7.841, 5.545, 0.0], [-3.921, -11.089, 0.0], [0.392, -1.332, 38.677]], "species": ["Ni", "Ni", "Ni", "Ni", "Ni", "Ni", "Ni", "Ni", "Ni", "Ni", "Ni", "Ni", "Ga", "Ga", "Sc", "Ga", "Ga", "Ga", "Sc", "Ga", "Sc", "Sc", "Sc", "Sc", "Ni", "Ni", "Ni", "Ni", "Ni", "Si", "Ni", "Ni", "Ni", "Si", "Si", "Si", "Ge", "Ge", "Si", "Ge", "Ge", "Ge", "Ni", "Ge", "Sc", "Ge", "Si", "Ge", "Si", "Ge", "Ge", "Si", "Si", "Si", "Ge", "Si", "Si", "Si", "Ge", "Ge", "Ge", "Si", "Ge", "Ge", "Si", "Si", "Si", "Si", "Si", "Si", "Ge", "Ge", "Ge", "Ge", "Ge", "Si", "Si", "Si", "Si", "Si", "Ge", "Ge", "Ge", "Ge", "Ge", "Si", "Si", "Si", "Si", "Si", "Ge", "Ge", "Ge", "Ge", "Ge", "Si", "Si", "Si", "Si", "Si", "Ge", "Ge", "Ge", "Ge", "Ge", "Si", "Si", "Si", "Si", "Si", "Ge", "Ge", "Ge", "Ge", "Ge", "Si", "Si", "Si", "Si", "Si", "Ge", "Ge", "Ge", "Ge", "Ge", "Si", "Si", "Si", "Si", "Si", "Ge", "Ge", "Ge", "Ge", "Ge", "Ge", "Ge", "Si", "Ge", "Si", "Si", "Si", "Si", "Ge", "Ge", "Si", "Ge", "Si", "Ge", "Ge", "Si", "Ge", "Si", "Ge", "Si", "Sc", "Ni", "Ge", "Ge", "Ge", "Si", "Si", "Si", "Ni", "Ge", "Ni", "Ni", "Si", "Si", "Ni", "Ge", "Ni", "Ni", "Ni", "Ni", "Ni", "Ni", "Ni", "Ni", "Sc", "Sc", "Ga", "Sc", "Sc", "Sc", "Ga", "Ga", "Ga", "Sc", "Ga", "Ga", "Ni", "Ni", "Ni", "Ni", "Ni", "Ni", "Ni", "Ni", "Ni", "Ni", "Ni", "Ni", "Ga", "Ga", "Ga", "Ga", "Ga", "Ga", "Sc", "Sc", "Sc", "Sc", "Sc", "Sc", "Ni", "Ni", "Ni", "Ni", "Ni", "Ni", "Ni", "Ni", "Ni", "Ni", "Ni", "Ni", "Ga", "Ga", "Ga", "Ga", "Ga", "Ga", "Sc", "Sc", "Sc", "Sc", "Sc", "Sc"], "cartesian_positions_angstrom": [[-5.698, -2.977, -16.401], [-4.749, -9.334, -16.513], [-6.545, 3.578, -16.371], [-3.718, -6.744, -16.356], [-2.801, -4.006, -16.241], [-6.696, -5.753, -16.32], [-8.692, -2.102, -16.231], [-9.393, -4.808, -16.182], [-7.574, -8.469, -16.375], [-8.28, 0.488, -15.878], [-2.254, -1.47, -15.914], [-4.674, -0.386, -16.402], [-2.866, 0.721, -15.174], [-4.795, -4.915, -15.126], [-5.776, 1.497, -14.982], [-6.769, -1.141, -15.034], [-10.6, -3.106, -15.019], [-8.582, -6.732, -14.949], [-7.839, 5.396, -14.942], [-8.544, 2.622, -14.773], [-7.496, -3.902, -14.481], [-5.576, -7.641, -14.596], [-2.109, -5.936, -14.236], [-4.085, -2.255, -14.351], [-9.654, -4.904, -13.386], [-3.831, 2.522, -13.263], [-7.805, 0.946, -13.183], [-6.334, 3.482, -13.228], [-1.832, -1.353, -13.128], [-1.958, 0.956, -12.987], [-5.936, -0.836, -12.826], [-3.856, -9.001, -12.86], [-4.213, -4.57, -12.894], [-2.166, -3.606, -12.538], [-5.666, 1.445, -12.276], [-5.844, -3.036, -12.199], [-8.357, -6.534, -12.141], [-7.643, 5.256, -12.203], [-9.654, -2.981, -12.042], [-3.954, -6.769, -12.025], [-8.044, -1.111, -11.916], [-3.782, -0.696, -11.983], [-7.765, -4.195, -11.678], [-6.033, -8.129, -11.605], [-7.869, 2.761, -11.131], [-5.887, -4.161, -9.968], [-3.965, -5.624, -9.908], [-2.054, -4.187, -9.897], [-7.903, -5.627, -9.854], [-5.871, 1.258, -9.774], [-9.709, -4.021, -9.773], [-11.693, -5.397, -9.832], [-7.916, -0.069, -9.75], [-3.844, 0.003, -9.709], [-5.868, -9.639, -9.638], [-5.902, -2.817, -7.932], [-1.961, -2.802, -7.906], [-5.885, 2.768, -7.891], [-7.842, 4.165, -7.919], [-7.836, -6.948, -7.846], [-3.907, -6.895, -7.84], [-9.788, -2.726, -7.795], [-7.827, -1.395, -7.781], [-3.924, -1.451, -7.83], [-5.852, -8.273, -7.731], [-3.928, -0.019, -5.891], [-7.848, -5.537, -5.89], [-0.002, -0.02, -5.906], [-3.911, -5.518, -5.882], [-7.823, 0.018, -5.86], [-5.883, -4.148, -5.912], [-5.868, 1.399, -5.895], [-1.939, -4.146, -5.896], [-1.962, 1.361, -5.847], [-9.811, -4.164, -5.88], [-5.881, -8.317, -3.921], [-5.881, -2.772, -3.921], [-9.802, -2.772, -3.921], [-1.96, -2.772, -3.921], [-5.881, 2.772, -3.921], [-3.921, -1.386, -3.921], [-7.841, -6.931, -3.921], [-7.841, 4.158, -3.921], [-3.921, -6.931, -3.921], [-7.841, -1.386, -3.921], [-3.921, -5.545, -1.96], [-3.921, 0.0, -1.96], [-7.841, 0.0, -1.96], [-11.762, -5.545, -1.96], [-7.841, -5.545, -1.96], [-1.96, 1.386, -1.96], [-5.881, -4.158, -1.96], [-9.802, -4.158, -1.96], [-1.96, -4.158, -1.96], [-5.881, 1.386, -1.96], [-1.96, -2.772, 0.0], [-5.881, -8.317, 0.0], [-5.881, 2.772, 0.0], [-9.802, -2.772, 0.0], [-5.881, -2.772, 0.0], [-3.921, -6.931, 0.0], [-3.921, -1.386, 0.0], [-7.841, -1.386, 0.0], [-7.841, 4.158, 0.0], [-7.841, -6.931, 0.0], [-11.762, -5.545, 1.96], [-3.921, -5.545, 1.96], [-7.841, -5.545, 1.96], [-7.841, 0.0, 1.96], [-3.921, 0.0, 1.96], [-1.96, -4.158, 1.96], [-1.96, 1.386, 1.96], [-5.881, 1.386, 1.96], [-9.802, -4.158, 1.96], [-5.881, -4.158, 1.96], [-9.802, -2.772, 3.921], [-1.96, -2.772, 3.921], [-5.881, -2.772, 3.921], [-5.881, 2.772, 3.921], [-5.881, -8.317, 3.921], [-7.841, 4.158, 3.921], [-3.921, -6.931, 3.921], [-7.841, -6.931, 3.921], [-7.841, -1.386, 3.921], [-3.921, -1.386, 3.921], [-7.854, -0.014, 5.923], [0.025, 0.0, 5.856], [-3.922, -0.028, 5.9], [-7.841, -5.52, 5.868], [-3.952, -5.546, 5.898], [-9.799, -4.115, 5.924], [-1.98, -4.181, 5.89], [-5.89, -4.138, 5.88], [-5.874, 1.359, 5.874], [-1.953, 1.346, 5.854], [-7.827, 4.047, 7.709], [-7.823, -6.949, 7.791], [-5.921, -2.725, 7.82], [-3.922, -1.396, 7.878], [-5.869, -8.347, 7.811], [-1.969, -2.797, 7.858], [-5.83, 2.73, 7.832], [-9.821, -2.693, 7.906], [-3.954, -6.872, 7.916], [-7.848, -1.324, 7.96], [-7.854, 5.406, 9.611], [-9.905, -4.25, 9.711], [-7.903, -5.529, 9.74], [-5.993, -4.002, 9.822], [-1.928, 1.285, 9.786], [-3.929, -5.302, 9.878], [-1.892, -4.128, 9.855], [-3.847, -0.09, 9.917], [-5.812, 1.478, 9.88], [-7.665, -0.047, 10.064], [-5.801, -7.146, 10.425], [-3.89, 1.828, 11.459], [-7.541, 4.214, 11.637], [-3.025, -1.522, 11.726], [-8.083, -6.865, 11.83], [-6.306, -2.868, 11.982], [-10.175, -4.26, 12.09], [-8.651, 1.242, 12.117], [-6.551, 2.115, 12.117], [-4.08, -5.925, 12.234], [-7.235, -0.632, 12.24], [-2.995, -3.775, 12.255], [-5.724, -9.239, 12.444], [-5.117, 0.378, 12.736], [-7.868, -4.508, 12.778], [-8.804, -2.346, 12.843], [-3.68, -8.155, 12.903], [-1.143, -2.203, 13.17], [-9.799, -6.252, 13.153], [-9.814, -0.353, 13.269], [-6.035, -7.05, 13.197], [-4.751, -1.777, 13.268], [-4.211, -10.676, 13.308], [-5.34, -4.316, 13.509], [-4.458, 2.768, 14.297], [-2.516, -0.464, 14.565], [-3.338, -3.395, 14.774], [-8.065, 1.184, 14.766], [-6.587, -2.497, 14.844], [-10.045, -4.242, 14.868], [-7.149, -5.353, 14.903], [-5.137, -8.935, 14.96], [-7.353, 4.054, 14.925], [-4.251, -6.237, 15.002], [-5.33, 0.155, 15.163], [-9.214, -1.501, 15.302], [-9.151, -6.412, 16.094], [-1.458, -2.419, 16.131], [-6.721, -7.434, 15.935], [-5.213, -4.229, 16.35], [-4.264, -1.612, 16.311], [-0.394, 0.341, 16.357], [-2.281, -5.12, 16.361], [-3.363, 1.205, 16.355], [-6.206, 2.133, 16.381], [-3.253, -8.066, 16.581], [-7.235, -0.575, 16.554], [-8.236, -3.395, 16.59], [-6.247, -2.471, 17.883], [-4.22, -6.102, 17.911], [-10.159, -4.403, 17.856], [-4.322, 3.045, 17.841], [-2.32, -0.631, 17.762], [-8.217, 1.283, 17.822], [-7.235, 3.996, 17.813], [-5.217, 0.288, 17.942], [-3.292, -3.366, 17.884], [-9.199, -1.532, 18.031], [-7.159, -5.362, 17.762], [-5.346, -8.85, 17.819], [-9.138, -6.176, 19.269], [-3.234, 1.209, 19.337], [-1.267, -2.502, 19.297], [-7.224, -0.503, 19.335], [-5.34, -4.287, 19.364], [-3.376, -8.074, 19.344], [-4.354, -1.614, 19.437], [-2.208, -5.143, 19.427], [-8.17, -3.515, 19.339], [-6.247, -7.052, 19.439], [-0.414, 0.314, 19.304], [-6.329, 2.154, 19.404], [-7.232, -5.224, 20.916], [-5.308, -8.901, 20.838], [-7.195, 4.042, 20.81], [-5.196, 0.32, 20.836], [-3.323, -3.472, 20.868], [-9.257, -1.575, 20.899], [-8.198, 1.236, 21.024], [-6.39, -2.371, 20.87], [-4.27, -6.173, 20.794], [-10.137, -4.366, 20.807], [-4.3, 3.098, 20.793], [-2.303, -0.726, 20.786]]}, "structure_relaxed_in_r2scan": {"lattice_angstrom": [[-7.841, 5.545, 0.0], [-3.921, -11.089, 0.0], [0.384, -1.337, 38.641]], "species": ["Ni", "Ni", "Ni", "Ni", "Ni", "Ni", "Ni", "Ni", "Ni", "Ni", "Ni", "Ni", "Ga", "Ga", "Sc", "Ga", "Ga", "Ga", "Sc", "Ga", "Sc", "Sc", "Sc", "Sc", "Ni", "Ni", "Ni", "Ni", "Ni", "Si", "Ni", "Ni", "Ni", "Si", "Si", "Si", "Ge", "Ge", "Si", "Ge", "Ge", "Ge", "Ni", "Ge", "Sc", "Ge", "Si", "Ge", "Si", "Ge", "Ge", "Si", "Si", "Si", "Ge", "Si", "Si", "Si", "Ge", "Ge", "Ge", "Si", "Ge", "Ge", "Si", "Si", "Si", "Si", "Si", "Si", "Ge", "Ge", "Ge", "Ge", "Ge", "Si", "Si", "Si", "Si", "Si", "Ge", "Ge", "Ge", "Ge", "Ge", "Si", "Si", "Si", "Si", "Si", "Ge", "Ge", "Ge", "Ge", "Ge", "Si", "Si", "Si", "Si", "Si", "Ge", "Ge", "Ge", "Ge", "Ge", "Si", "Si", "Si", "Si", "Si", "Ge", "Ge", "Ge", "Ge", "Ge", "Si", "Si", "Si", "Si", "Si", "Ge", "Ge", "Ge", "Ge", "Ge", "Si", "Si", "Si", "Si", "Si", "Ge", "Ge", "Ge", "Ge", "Ge", "Ge", "Ge", "Si", "Ge", "Si", "Si", "Si", "Si", "Ge", "Ge", "Si", "Ge", "Si", "Ge", "Ge", "Si", "Ge", "Si", "Ge", "Si", "Sc", "Ni", "Ge", "Ge", "Ge", "Si", "Si", "Si", "Ni", "Ge", "Ni", "Ni", "Si", "Si", "Ni", "Ge", "Ni", "Ni", "Ni", "Ni", "Ni", "Ni", "Ni", "Ni", "Sc", "Sc", "Ga", "Sc", "Sc", "Sc", "Ga", "Ga", "Ga", "Sc", "Ga", "Ga", "Ni", "Ni", "Ni", "Ni", "Ni", "Ni", "Ni", "Ni", "Ni", "Ni", "Ni", "Ni", "Ga", "Ga", "Ga", "Ga", "Ga", "Ga", "Sc", "Sc", "Sc", "Sc", "Sc", "Sc", "Ni", "Ni", "Ni", "Ni", "Ni", "Ni", "Ni", "Ni", "Ni", "Ni", "Ni", "Ni", "Ga", "Ga", "Ga", "Ga", "Ga", "Ga", "Sc", "Sc", "Sc", "Sc", "Sc", "Sc"], "cartesian_positions_angstrom": [[-5.684, -2.987, -16.417], [-4.772, -9.304, -16.51], [-6.496, 3.606, -16.314], [-3.692, -6.728, -16.347], [-2.799, -4.013, -16.194], [-6.67, -5.739, -16.307], [-8.7, -2.116, -16.212], [-9.388, -4.802, -16.153], [-7.562, -8.438, -16.369], [-8.351, 0.441, -15.818], [-2.281, -1.478, -15.872], [-4.663, -0.429, -16.374], [-2.875, 0.738, -15.148], [-4.777, -4.912, -15.076], [-5.789, 1.478, -14.97], [-6.762, -1.156, -15.033], [-10.614, -3.102, -15.007], [-8.533, -6.716, -14.902], [-7.869, 5.413, -14.942], [-8.515, 2.63, -14.734], [-7.488, -3.898, -14.465], [-5.554, -7.64, -14.557], [-2.117, -5.986, -14.119], [-4.092, -2.259, -14.32], [-9.633, -4.918, -13.384], [-3.819, 2.443, -13.227], [-7.83, 0.958, -13.138], [-6.303, 3.48, -13.218], [-1.837, -1.331, -13.121], [-1.922, 0.968, -12.982], [-5.96, -0.823, -12.842], [-3.823, -8.991, -12.834], [-4.217, -4.544, -12.833], [-2.145, -3.571, -12.536], [-5.703, 1.457, -12.253], [-5.842, -3.022, -12.234], [-8.352, -6.555, -12.176], [-7.626, 5.226, -12.208], [-9.637, -2.993, -12.021], [-4.021, -6.762, -12.033], [-8.038, -1.14, -11.906], [-3.802, -0.594, -12.034], [-7.752, -4.182, -11.641], [-6.045, -8.12, -11.578], [-7.859, 2.779, -11.024], [-5.881, -4.157, -9.986], [-3.973, -5.643, -9.892], [-2.071, -4.192, -9.918], [-7.903, -5.667, -9.877], [-5.874, 1.242, -9.771], [-9.699, -4.032, -9.762], [-11.694, -5.378, -9.839], [-7.929, -0.085, -9.752], [-3.845, 0.003, -9.719], [-5.874, -9.633, -9.628], [-5.906, -2.814, -7.933], [-1.957, -2.807, -7.916], [-5.892, 2.769, -7.891], [-7.844, 4.175, -7.927], [-7.838, -6.947, -7.847], [-3.902, -6.902, -7.828], [-9.779, -2.734, -7.781], [-7.831, -1.387, -7.77], [-3.921, -1.454, -7.841], [-5.852, -8.27, -7.722], [-3.932, -0.021, -5.896], [-7.848, -5.539, -5.892], [-0.004, -0.015, -5.904], [-3.908, -5.518, -5.88], [-7.823, 0.018, -5.854], [-5.884, -4.15, -5.914], [-5.876, 1.4, -5.896], [-1.938, -4.145, -5.898], [-1.968, 1.36, -5.846], [-9.812, -4.167, -5.871], [-5.881, -8.317, -3.921], [-5.881, -2.772, -3.921], [-9.802, -2.772, -3.921], [-1.96, -2.772, -3.921], [-5.881, 2.772, -3.921], [-3.921, -1.386, -3.921], [-7.841, -6.931, -3.921], [-7.841, 4.158, -3.921], [-3.921, -6.931, -3.921], [-7.841, -1.386, -3.921], [-3.921, -5.545, -1.96], [-3.921, 0.0, -1.96], [-7.841, 0.0, -1.96], [-11.762, -5.545, -1.96], [-7.841, -5.545, -1.96], [-1.96, 1.386, -1.96], [-5.881, -4.158, -1.96], [-9.802, -4.158, -1.96], [-1.96, -4.158, -1.96], [-5.881, 1.386, -1.96], [-1.96, -2.772, 0.0], [-5.881, -8.317, 0.0], [-5.881, 2.772, 0.0], [-9.802, -2.772, 0.0], [-5.881, -2.772, 0.0], [-3.921, -6.931, 0.0], [-3.921, -1.386, 0.0], [-7.841, -1.386, 0.0], [-7.841, 4.158, 0.0], [-7.841, -6.931, 0.0], [-11.762, -5.545, 1.96], [-3.921, -5.545, 1.96], [-7.841, -5.545, 1.96], [-7.841, 0.0, 1.96], [-3.921, 0.0, 1.96], [-1.96, -4.158, 1.96], [-1.96, 1.386, 1.96], [-5.881, 1.386, 1.96], [-9.802, -4.158, 1.96], [-5.881, -4.158, 1.96], [-9.802, -2.772, 3.921], [-1.96, -2.772, 3.921], [-5.881, -2.772, 3.921], [-5.881, 2.772, 3.921], [-5.881, -8.317, 3.921], [-7.841, 4.158, 3.921], [-3.921, -6.931, 3.921], [-7.841, -6.931, 3.921], [-7.841, -1.386, 3.921], [-3.921, -1.386, 3.921], [-7.854, -0.005, 5.914], [0.024, -0.004, 5.855], [-3.934, -0.025, 5.895], [-7.833, -5.515, 5.865], [-3.947, -5.542, 5.892], [-9.803, -4.12, 5.923], [-1.98, -4.178, 5.891], [-5.885, -4.137, 5.879], [-5.88, 1.37, 5.882], [-1.958, 1.333, 5.847], [-7.839, 4.049, 7.704], [-7.829, -6.948, 7.78], [-5.924, -2.726, 7.815], [-3.926, -1.386, 7.875], [-5.874, -8.352, 7.786], [-1.98, -2.794, 7.852], [-5.837, 2.736, 7.849], [-9.825, -2.7, 7.897], [-3.965, -6.879, 7.902], [-7.862, -1.324, 7.938], [-7.853, 5.426, 9.589], [-9.906, -4.237, 9.716], [-7.922, -5.523, 9.721], [-6.002, -3.994, 9.834], [-1.933, 1.293, 9.799], [-3.931, -5.304, 9.864], [-1.907, -4.116, 9.875], [-3.853, -0.094, 9.918], [-5.83, 1.492, 9.909], [-7.659, -0.065, 10.032], [-5.83, -7.124, 10.343], [-3.867, 1.802, 11.486], [-7.506, 4.237, 11.609], [-3.016, -1.533, 11.708], [-8.073, -6.886, 11.826], [-6.338, -2.868, 11.981], [-10.153, -4.258, 12.103], [-8.664, 1.244, 12.136], [-6.574, 2.138, 12.132], [-4.093, -5.916, 12.232], [-7.228, -0.646, 12.191], [-3.017, -3.767, 12.29], [-5.692, -9.216, 12.422], [-5.136, 0.385, 12.758], [-7.888, -4.447, 12.81], [-8.849, -2.288, 12.824], [-3.645, -8.137, 12.905], [-1.1, -2.169, 13.145], [-9.78, -6.243, 13.152], [-9.84, -0.314, 13.327], [-6.004, -7.065, 13.126], [-4.762, -1.791, 13.209], [-4.204, -10.66, 13.306], [-5.347, -4.3, 13.5], [-4.462, 2.738, 14.262], [-2.551, -0.46, 14.486], [-3.343, -3.384, 14.78], [-8.055, 1.186, 14.774], [-6.594, -2.494, 14.847], [-10.044, -4.265, 14.889], [-7.122, -5.369, 14.881], [-5.123, -8.942, 14.957], [-7.314, 4.032, 14.906], [-4.263, -6.237, 15.007], [-5.329, 0.159, 15.163], [-9.222, -1.508, 15.304], [-9.106, -6.447, 16.041], [-1.456, -2.394, 16.105], [-6.732, -7.464, 15.894], [-5.181, -4.198, 16.352], [-4.226, -1.59, 16.304], [-0.426, 0.318, 16.319], [-2.279, -5.113, 16.363], [-3.356, 1.187, 16.34], [-6.174, 2.132, 16.387], [-3.259, -8.076, 16.587], [-7.225, -0.563, 16.556], [-8.254, -3.384, 16.598], [-6.256, -2.461, 17.879], [-4.204, -6.1, 17.9], [-10.175, -4.409, 17.836], [-4.304, 3.034, 17.833], [-2.308, -0.623, 17.759], [-8.21, 1.289, 17.806], [-7.223, 3.994, 17.781], [-5.198, 0.277, 17.956], [-3.28, -3.341, 17.894], [-9.189, -1.528, 18.043], [-7.136, -5.387, 17.713], [-5.362, -8.845, 17.804], [-9.148, -6.189, 19.229], [-3.216, 1.208, 19.345], [-1.224, -2.506, 19.296], [-7.219, -0.463, 19.328], [-5.332, -4.29, 19.334], [-3.382, -8.086, 19.327], [-4.404, -1.64, 19.473], [-2.176, -5.116, 19.411], [-8.182, -3.562, 19.294], [-6.223, -7.029, 19.439], [-0.407, 0.303, 19.289], [-6.325, 2.159, 19.411], [-7.232, -5.223, 20.893], [-5.305, -8.887, 20.817], [-7.2, 4.042, 20.806], [-5.191, 0.319, 20.841], [-3.306, -3.481, 20.854], [-9.266, -1.57, 20.874], [-8.194, 1.234, 21.078], [-6.441, -2.358, 20.852], [-4.238, -6.166, 20.783], [-10.134, -4.379, 20.783], [-4.289, 3.11, 20.771], [-2.307, -0.755, 20.777]]}}, {"contact_face": "(111)", "contact_strains_percent": [6.9, 4.8], "area_angstrom2": 87.0, "formula": "Ga15Ge52Ni40Sc23Si52", "electron_barrier_eV": 0.54, "hole_barrier_eV": 0.49, "interface_energy_J_per_m2": -0.02, "rough_electron_barriers_at_the_semiconductors_upper_and_lower_faces_from_the_field_in_its_middle_eV": [0.45, 0.63], "depth_of_the_deepest_atom_whose_bonding_differs_from_the_bulks_angstrom": 3.9, "k_mesh": [4, 2, 1], "largest_force_eV_per_angstrom": 0.059, "relaxation_settled": true, "thickest_mixed_layer_angstrom": 2.6, "contact_atoms": 78, "contact_atoms_over_3.6_angstrom_from_the_semiconductors": 42, "structure_from_the_learned_potential": {"lattice_angstrom": [[-7.841, 0.0, 0.0], [-3.921, -11.089, 0.0], [-0.153, -3.093, 38.166]], "species": ["Ga", "Ga", "Ga", "Ga", "Ga", "Ni", "Ni", "Ni", "Ni", "Ni", "Sc", "Sc", "Sc", "Sc", "Si", "Ni", "Ni", "Ni", "Ge", "Si", "Si", "Si", "Sc", "Ni", "Ge", "Ge", "Ni", "Ge", "Sc", "Sc", "Si", "Si", "Si", "Ge", "Ge", "Ge", "Ge", "Si", "Ge", "Ge", "Si", "Si", "Ge", "Ge", "Si", "Si", "Si", "Si", "Si", "Si", "Ge", "Ge", "Ge", "Ge", "Si", "Si", "Si", "Si", "Ge", "Ge", "Ge", "Ge", "Si", "Si", "Si", "Si", "Ge", "Ge", "Ge", "Ge", "Si", "Si", "Si", "Si", "Ge", "Ge", "Ge", "Ge", "Si", "Si", "Si", "Si", "Ge", "Ge", "Ge", "Ge", "Si", "Si", "Si", "Si", "Ge", "Ge", "Ge", "Ge", "Si", "Si", "Si", "Si", "Ge", "Ge", "Ge", "Ge", "Ge", "Ge", "Si", "Ge", "Ge", "Si", "Si", "Si", "Si", "Si", "Ge", "Si", "Ge", "Si", "Ge", "Ge", "Sc", "Ni", "Ge", "Ge", "Ge", "Si", "Ge", "Si", "Si", "Si", "Ni", "Ni", "Ni", "Ni", "Sc", "Sc", "Sc", "Sc", "Sc", "Ni", "Ni", "Ni", "Ni", "Ni", "Ga", "Ga", "Ga", "Ga", "Ga", "Ni", "Ni", "Ni", "Ni", "Ni", "Sc", "Sc", "Sc", "Sc", "Sc", "Ni", "Ni", "Ni", "Ni", "Ni", "Ga", "Ga", "Ga", "Ga", "Ga", "Ni", "Ni", "Ni", "Ni", "Ni", "Sc", "Sc", "Sc", "Sc", "Sc", "Ni", "Ni", "Ni", "Ni", "Ni"], "cartesian_positions_angstrom": [[-5.247, -4.973, -16.087], [-5.122, -0.893, -15.959], [-5.247, -9.558, -15.905], [-1.309, -3.104, -15.945], [-8.835, -7.415, -15.807], [-3.699, -3.105, -15.25], [-3.163, -8.407, -14.985], [-7.907, -5.16, -15.117], [-11.009, -10.924, -14.894], [-8.87, -9.778, -14.731], [-2.856, -0.792, -14.273], [-2.698, -5.583, -14.167], [-6.495, -2.905, -14.21], [-5.903, -7.01, -14.192], [-7.129, -9.347, -13.456], [-4.876, -9.724, -13.531], [-1.516, -3.233, -13.449], [-8.554, -7.454, -13.282], [-0.376, -0.947, -13.187], [-3.913, -3.268, -13.062], [-3.09, -8.171, -12.842], [-7.963, -5.093, -12.815], [-9.816, -10.716, -12.326], [-5.722, -4.416, -12.198], [-4.502, -6.46, -11.801], [-6.695, -7.897, -11.435], [-4.81, -2.07, -11.395], [-2.434, -2.226, -11.349], [-7.58, -2.608, -11.138], [-9.455, -7.025, -10.831], [-7.439, -5.372, -10.173], [-3.97, -11.086, -10.063], [-4.119, -0.325, -9.998], [-6.083, -9.853, -9.924], [-9.827, -9.667, -9.807], [-5.474, -3.835, -9.786], [-1.778, -4.116, -9.717], [-3.787, -5.512, -9.694], [-7.844, -1.321, -7.943], [-7.795, -6.837, -7.995], [-5.95, -8.405, -7.948], [-9.748, -8.311, -7.863], [-3.911, -1.369, -7.816], [-3.943, -7.022, -7.829], [-1.938, -2.759, -7.758], [-5.879, -2.705, -7.74], [-7.858, -5.583, -5.926], [-3.939, -5.567, -5.89], [-3.886, 0.016, -5.875], [0.01, 0.015, -5.925], [-9.771, -9.701, -5.882], [-5.868, -9.674, -5.899], [-5.909, -4.185, -5.86], [-1.963, -4.184, -5.849], [-5.881, -2.772, -3.921], [-1.96, -2.772, -3.921], [-5.881, -8.317, -3.921], [-9.802, -8.317, -3.921], [-7.841, -6.931, -3.921], [-3.921, -6.931, -3.921], [-3.921, -1.386, -3.921], [-7.841, -1.386, -3.921], [-3.921, 0.0, -1.96], [0.0, 0.0, -1.96], [-3.921, -5.545, -1.96], [-7.841, -5.545, -1.96], [-5.881, -4.158, -1.96], [-1.96, -4.158, -1.96], [-5.881, -9.703, -1.96], [-9.802, -9.703, -1.96], [-5.881, -8.317, 0.0], [-9.802, -8.317, 0.0], [-1.96, -2.772, 0.0], [-5.881, -2.772, 0.0], [-3.921, -1.386, 0.0], [-7.841, -1.386, 0.0], [-3.921, -6.931, 0.0], [-7.841, -6.931, 0.0], [-3.921, -5.545, 1.96], [-7.841, -5.545, 1.96], [0.0, 0.0, 1.96], [-3.921, 0.0, 1.96], [-5.881, -9.703, 1.96], [-9.802, -9.703, 1.96], [-1.96, -4.158, 1.96], [-5.881, -4.158, 1.96], [-1.96, -2.772, 3.921], [-5.881, -2.772, 3.921], [-9.802, -8.317, 3.921], [-5.881, -8.317, 3.921], [-3.921, -6.931, 3.921], [-7.841, -6.931, 3.921], [-7.841, -1.386, 3.921], [-3.921, -1.386, 3.921], [0.002, -0.014, 5.883], [-3.941, -0.009, 5.872], [-7.83, -5.526, 5.891], [-3.931, -5.535, 5.872], [-1.961, -4.157, 5.911], [-5.877, -4.151, 5.903], [-9.806, -9.699, 5.872], [-5.895, -9.712, 5.896], [-3.94, -1.437, 7.79], [-7.818, -1.457, 7.807], [-9.791, -8.272, 7.798], [-3.907, -6.908, 7.834], [-7.881, -6.844, 7.894], [-5.91, -8.296, 7.88], [-1.978, -2.786, 7.907], [-5.871, -2.848, 7.93], [-11.664, -10.994, 9.584], [-4.02, -0.023, 9.679], [-9.766, -9.549, 9.781], [-3.882, -5.567, 9.845], [-5.877, -9.851, 9.846], [-8.006, -5.394, 9.944], [-5.864, -4.165, 10.01], [-2.034, -3.938, 10.041], [-6.238, -7.226, 10.505], [-9.529, -8.194, 11.666], [-4.581, -1.145, 11.684], [-7.794, -0.794, 11.74], [-3.728, -7.019, 11.792], [-1.49, -2.596, 12.259], [-8.172, -6.329, 12.305], [-5.222, -8.934, 12.368], [-5.475, -3.664, 12.426], [-9.045, -10.098, 12.755], [-7.389, -8.521, 13.071], [-3.659, -2.506, 13.238], [-7.606, -3.976, 13.218], [-11.327, -10.14, 13.289], [-2.67, -4.861, 13.364], [-2.431, -0.113, 13.711], [-5.763, -6.376, 13.778], [-6.378, -1.497, 13.962], [-10.214, -7.922, 14.208], [-1.584, -2.741, 14.543], [-5.333, -9.042, 14.641], [-5.111, -3.911, 14.754], [-8.263, -5.95, 14.637], [-8.96, -10.264, 14.994], [-7.553, -8.232, 15.54], [-3.865, -1.683, 15.621], [-7.482, -3.774, 15.677], [-11.34, -10.369, 15.75], [-3.831, -5.901, 15.717], [-2.571, -3.902, 16.373], [-6.257, -1.602, 16.537], [-6.529, -10.492, 16.343], [-9.922, -8.452, 16.732], [-6.311, -5.907, 16.353], [-8.884, -6.049, 17.106], [-5.017, -3.818, 17.435], [-1.088, -1.582, 16.987], [-8.878, -10.598, 17.587], [-4.94, -8.24, 17.083], [-3.357, -1.637, 17.995], [-11.546, -10.555, 18.201], [-7.35, -8.255, 17.937], [-3.331, -6.162, 17.98], [-7.676, -3.805, 18.16], [-2.358, -3.819, 18.816], [-6.678, -1.64, 18.987], [-6.238, -10.52, 18.842], [-10.599, -8.363, 19.042], [-6.62, -6.038, 18.885], [-9.255, -5.978, 19.77], [-5.734, -3.847, 19.878], [-1.389, -1.622, 19.748], [-9.593, -10.55, 20.043], [-5.392, -8.317, 19.663], [-8.002, -8.322, 20.425], [-4.087, -6.025, 20.382], [-8.035, -3.841, 20.875], [-3.973, -1.671, 20.585], [-11.927, -10.449, 20.914], [-2.826, -4.023, 21.306], [-6.447, -1.682, 21.351], [-6.674, -10.312, 21.345], [-10.609, -8.173, 21.449], [-6.773, -6.163, 21.336]]}, "structure_relaxed_in_r2scan": {"lattice_angstrom": [[-7.841, 0.0, 0.0], [-3.921, -11.089, 0.0], [-0.12, -3.063, 38.136]], "species": ["Ga", "Ga", "Ga", "Ga", "Ga", "Ni", "Ni", "Ni", "Ni", "Ni", "Sc", "Sc", "Sc", "Sc", "Si", "Ni", "Ni", "Ni", "Ge", "Si", "Si", "Si", "Sc", "Ni", "Ge", "Ge", "Ni", "Ge", "Sc", "Sc", "Si", "Si", "Si", "Ge", "Ge", "Ge", "Ge", "Si", "Ge", "Ge", "Si", "Si", "Ge", "Ge", "Si", "Si", "Si", "Si", "Si", "Si", "Ge", "Ge", "Ge", "Ge", "Si", "Si", "Si", "Si", "Ge", "Ge", "Ge", "Ge", "Si", "Si", "Si", "Si", "Ge", "Ge", "Ge", "Ge", "Si", "Si", "Si", "Si", "Ge", "Ge", "Ge", "Ge", "Si", "Si", "Si", "Si", "Ge", "Ge", "Ge", "Ge", "Si", "Si", "Si", "Si", "Ge", "Ge", "Ge", "Ge", "Si", "Si", "Si", "Si", "Ge", "Ge", "Ge", "Ge", "Ge", "Ge", "Si", "Ge", "Ge", "Si", "Si", "Si", "Si", "Si", "Ge", "Si", "Ge", "Si", "Ge", "Ge", "Sc", "Ni", "Ge", "Ge", "Ge", "Si", "Ge", "Si", "Si", "Si", "Ni", "Ni", "Ni", "Ni", "Sc", "Sc", "Sc", "Sc", "Sc", "Ni", "Ni", "Ni", "Ni", "Ni", "Ga", "Ga", "Ga", "Ga", "Ga", "Ni", "Ni", "Ni", "Ni", "Ni", "Sc", "Sc", "Sc", "Sc", "Sc", "Ni", "Ni", "Ni", "Ni", "Ni", "Ga", "Ga", "Ga", "Ga", "Ga", "Ni", "Ni", "Ni", "Ni", "Ni", "Sc", "Sc", "Sc", "Sc", "Sc", "Ni", "Ni", "Ni", "Ni", "Ni"], "cartesian_positions_angstrom": [[-5.269, -4.978, -16.118], [-5.14, -0.881, -15.946], [-5.295, -9.587, -15.923], [-1.304, -3.159, -15.928], [-8.835, -7.457, -15.779], [-3.671, -3.137, -15.229], [-3.213, -8.446, -14.977], [-7.876, -5.212, -15.124], [-11.034, -10.949, -14.909], [-8.891, -9.778, -14.718], [-2.869, -0.817, -14.267], [-2.63, -5.611, -14.155], [-6.483, -2.922, -14.239], [-5.873, -7.03, -14.246], [-7.128, -9.35, -13.479], [-4.878, -9.754, -13.55], [-1.472, -3.264, -13.453], [-8.505, -7.428, -13.287], [-0.372, -1.007, -13.236], [-3.893, -3.282, -13.057], [-3.061, -8.161, -12.843], [-7.922, -5.094, -12.825], [-9.845, -10.777, -12.331], [-5.698, -4.405, -12.209], [-4.508, -6.479, -11.823], [-6.693, -7.888, -11.474], [-4.808, -2.06, -11.421], [-2.428, -2.237, -11.379], [-7.565, -2.587, -11.117], [-9.451, -7.021, -10.836], [-7.486, -5.378, -10.091], [-3.962, -11.085, -10.036], [-4.163, -0.326, -10.001], [-6.101, -9.879, -9.952], [-9.832, -9.653, -9.818], [-5.498, -3.811, -9.785], [-1.807, -4.126, -9.72], [-3.841, -5.497, -9.698], [-7.859, -1.314, -7.926], [-7.784, -6.824, -7.958], [-5.95, -8.413, -7.962], [-9.747, -8.293, -7.866], [-3.923, -1.354, -7.823], [-3.95, -7.021, -7.84], [-1.956, -2.758, -7.762], [-5.885, -2.7, -7.722], [-7.851, -5.559, -5.899], [-3.935, -5.566, -5.896], [-3.894, 0.019, -5.874], [0.005, 0.024, -5.912], [-9.773, -9.69, -5.887], [-5.876, -9.672, -5.899], [-5.902, -4.178, -5.855], [-1.964, -4.178, -5.852], [-5.881, -2.772, -3.921], [-1.96, -2.772, -3.921], [-5.881, -8.317, -3.921], [-9.802, -8.317, -3.921], [-7.841, -6.931, -3.921], [-3.921, -6.931, -3.921], [-3.921, -1.386, -3.921], [-7.841, -1.386, -3.921], [-3.921, 0.0, -1.96], [0.0, 0.0, -1.96], [-3.921, -5.545, -1.96], [-7.841, -5.545, -1.96], [-5.881, -4.158, -1.96], [-1.96, -4.158, -1.96], [-5.881, -9.703, -1.96], [-9.802, -9.703, -1.96], [-5.881, -8.317, 0.0], [-9.802, -8.317, 0.0], [-1.96, -2.772, 0.0], [-5.881, -2.772, 0.0], [-3.921, -1.386, 0.0], [-7.841, -1.386, 0.0], [-3.921, -6.931, 0.0], [-7.841, -6.931, 0.0], [-3.921, -5.545, 1.96], [-7.841, -5.545, 1.96], [0.0, 0.0, 1.96], [-3.921, 0.0, 1.96], [-5.881, -9.703, 1.96], [-9.802, -9.703, 1.96], [-1.96, -4.158, 1.96], [-5.881, -4.158, 1.96], [-1.96, -2.772, 3.921], [-5.881, -2.772, 3.921], [-9.802, -8.317, 3.921], [-5.881, -8.317, 3.921], [-3.921, -6.931, 3.921], [-7.841, -6.931, 3.921], [-7.841, -1.386, 3.921], [-3.921, -1.386, 3.921], [0.007, -0.015, 5.888], [-3.942, -0.011, 5.872], [-7.818, -5.528, 5.885], [-3.924, -5.539, 5.87], [-1.954, -4.162, 5.911], [-5.87, -4.153, 5.898], [-9.804, -9.696, 5.875], [-5.895, -9.718, 5.9], [-3.933, -1.428, 7.792], [-7.811, -1.447, 7.814], [-9.778, -8.289, 7.815], [-3.888, -6.91, 7.832], [-7.871, -6.846, 7.893], [-5.891, -8.309, 7.88], [-1.972, -2.775, 7.888], [-5.866, -2.843, 7.917], [-11.636, -11.016, 9.622], [-3.999, -0.032, 9.698], [-9.746, -9.554, 9.815], [-3.892, -5.567, 9.835], [-5.847, -9.866, 9.87], [-8.02, -5.4, 9.924], [-5.874, -4.168, 10.003], [-2.038, -3.921, 10.041], [-6.239, -7.233, 10.5], [-9.502, -8.177, 11.681], [-4.623, -1.167, 11.691], [-7.817, -0.881, 11.766], [-3.737, -7.069, 11.77], [-1.562, -2.616, 12.227], [-8.143, -6.35, 12.344], [-5.235, -8.959, 12.333], [-5.5, -3.656, 12.401], [-9.053, -10.11, 12.755], [-7.387, -8.564, 13.054], [-3.692, -2.526, 13.269], [-7.609, -3.95, 13.228], [-11.386, -10.193, 13.307], [-2.683, -4.919, 13.285], [-2.38, -0.172, 13.712], [-5.755, -6.405, 13.798], [-6.363, -1.492, 14.014], [-10.212, -7.949, 14.244], [-1.605, -2.804, 14.527], [-5.37, -9.069, 14.613], [-5.144, -3.935, 14.731], [-8.287, -5.895, 14.658], [-8.918, -10.264, 14.999], [-7.561, -8.193, 15.53], [-3.862, -1.678, 15.634], [-7.485, -3.732, 15.697], [-11.316, -10.335, 15.749], [-3.786, -5.865, 15.677], [-2.567, -3.874, 16.408], [-6.247, -1.554, 16.574], [-6.557, -10.464, 16.335], [-9.908, -8.449, 16.752], [-6.3, -5.856, 16.339], [-8.882, -6.034, 17.128], [-5.0, -3.802, 17.442], [-1.064, -1.546, 16.93], [-8.848, -10.583, 17.628], [-4.914, -8.215, 17.033], [-3.302, -1.632, 17.972], [-11.504, -10.543, 18.19], [-7.326, -8.232, 17.919], [-3.38, -6.113, 17.966], [-7.657, -3.787, 18.157], [-2.351, -3.81, 18.826], [-6.666, -1.627, 18.992], [-6.204, -10.5, 18.802], [-10.624, -8.335, 19.038], [-6.591, -6.024, 18.861], [-9.284, -5.979, 19.764], [-5.73, -3.839, 19.876], [-1.356, -1.606, 19.713], [-9.595, -10.533, 20.057], [-5.363, -8.3, 19.619], [-8.013, -8.337, 20.373], [-4.106, -6.0, 20.374], [-8.036, -3.836, 20.876], [-3.996, -1.666, 20.527], [-11.933, -10.433, 20.906], [-2.831, -3.995, 21.296], [-6.475, -1.658, 21.332], [-6.675, -10.34, 21.304], [-10.63, -8.162, 21.423], [-6.83, -6.193, 21.289]]}}], "notes_on_the_results": {"notes": ["in all of its cells the two crystals have mixed, so the interface isn't abrupt: the barrier there is that of the mixed layer found, and not of the contact's own crystal and face, and the interface energy includes the heat of that reaction, as far as this thin cell and short search let it go", "the search could add or remove atoms at the chemical potentials given, as if from a reservoir, and the interface energy includes what that gained; had the two crystals been their only source, with pure elements left over, the same cells would give 0.76 J/m², or less if those elements reacted in turn"]}, "run_times": ["structure search with the learned potential PET-MAD, 3 runs (182 to 239 atoms): 768 to 1,223 s each on 16 vCPUs (AMD EPYC).", "r²SCAN relaxation in our DFT code (239 atoms): 185 s on 60 vCPUs (AMD EPYC).", "r²SCAN single point in our DFT code (239 atoms): 659 s on 60 vCPUs (AMD EPYC).", "r²SCAN relaxation in our DFT code (182 atoms): 204 s on 16 vCPUs (AMD EPYC).", "r²SCAN single point in our DFT code (182 atoms): 261 s on 16 vCPUs (Intel Xeon)."]}